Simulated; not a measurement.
{"formula": "MoTe2", "space_group": "R3m", "property": "Seebeck coefficient against doping and temperature", "of": {"carriers": "holes"}, "method": {"name": "Boltzmann equation at a constant relaxation time, on r²SCAN's bands with spin–orbit coupling and without rVV10", "program": "The DFT code and BoltzTraP2 26.3.1", "known_error": "In our tests on 18 doped crystals with gaps under 1 eV in r²SCAN, it missed 76 measured coefficients by 24 μV/K in the median, and nine in ten by under 100."}, "notes": ["BoltzTraP2 interpolated the bands from 354 k-points that symmetry leaves distinct, and misses further points near the edges by about 1 meV.", "Each mass is that of one parabolic band with as many holes and the same conductivity or Seebeck coefficient. Those are of the holes alone, and count the undoped crystal's own among them.", "The values without an axis are for grains of all orientations side by side.", "While one sign of carrier conducts, the coefficient depends on how the relaxation time changes with energy, and not on its length. The second set of values has scattering in proportion to the density of states, which in doped crystals missed measurements by more, nearly always falling short, and sometimes had the wrong sign.", "Doping only moves the Fermi level in the static crystal's bands, which is crude at 10²¹ per cm³. Phonon drag and polarons are left out, and whether the crystal can be so doped or so heated isn't calculated.", "The remaining notes are on the crystal's structure and ground state.", "Without spin–orbit coupling, a narrow gap in r²SCAN+rVV10 of a compound of Sb, Te, Hg or Tl can be too wide as well as too narrow."], "caution": "Some of these results are doubtful; see the notes after them.", "structure": {"cell": {"a": 3.546, "c": 21.336}, "sites": [["Mo", "3a", 0, 0, 0], ["Te", "3a", 0, 0, 0.2494], ["Te", "3a", 0, 0, 0.4174]], "relaxed_in": "r²SCAN+rVV10", "starting_structure": "a calculated one from the Alexandria database"}, "values": {"net_doping_per_cm3": [1e+18, 1e+19, 1e+20, 1e+21], "seebeck_coefficient_microvolt_per_K": {"300 K": [589, 393, 212, 70], "600 K": [690, 497, 302, 132], "900 K": [50, 503, 358, 176]}, "seebeck_coefficient_with_scattering_by_density_of_states_microvolt_per_K": {"300 K": [494, 300, 133, 30], "600 K": [609, 414, 225, 71], "900 K": [177, 446, 282, 108]}, "seebeck_coefficient_by_axis_microvolt_per_K": {"a": {"300 K": [600, 404, 221, 72], "600 K": [698, 504, 309, 137], "900 K": [135, 520, 365, 182]}, "c": {"300 K": [548, 352, 174, 55], "600 K": [644, 455, 262, 94], "900 K": [-287, 390, 308, 124]}}, "conductivity_over_relaxation_time_1e18_per_ohm_m_s": {"300 K": [0.022, 0.22, 2.2, 20], "600 K": [0.021, 0.21, 2.1, 19], "900 K": [0.074, 0.2, 1.9, 17]}, "conductivity_over_relaxation_time_by_axis_1e18_per_ohm_m_s": {"a": {"300 K": [0.025, 0.26, 2.7, 27], "600 K": [0.026, 0.26, 2.6, 25], "900 K": [0.088, 0.26, 2.5, 23]}, "c": {"300 K": [0.014, 0.14, 1.2, 7.7], "600 K": [0.0097, 0.096, 0.91, 6.5], "900 K": [0.045, 0.078, 0.68, 5.2]}}, "undoped_seebeck_coefficient_microvolt_per_K": {"600 K": -244, "900 K": -141}, "undoped_seebeck_coefficient_with_scattering_by_density_of_states_microvolt_per_K": {"600 K": 6, "900 K": 14}, "undoped_seebeck_coefficient_by_axis_microvolt_per_K": {"a": {"600 K": -156, "900 K": -55}, "c": {"600 K": -525, "900 K": -431}}, "undoped_conductivity_over_relaxation_time_1e18_per_ohm_m_s": {"600 K": 0.0021, "900 K": 0.074}, "undoped_conductivity_over_relaxation_time_by_axis_1e18_per_ohm_m_s": {"a": {"600 K": 0.0024, "900 K": 0.086}, "c": {"600 K": 0.0015, "900 K": 0.051}}, "undoped_carriers_of_each_sign_per_cm3": {"600 K": 3.9e+16, "900 K": 1.6e+18}, "fermi_level_below_the_valence_band_top_eV": {"300 K": [-0.1, -0.04, 0.03, 0.16], "600 K": [-0.27, -0.15, -0.03, 0.14], "900 K": [-0.41, -0.29, -0.11, 0.1]}, "conductivity_mass_in_electron_masses": {"300 K": [1.3, 1.3, 1.3, 1.4], "600 K": [1.4, 1.4, 1.4, 1.5], "900 K": [1.5, 1.5, 1.5, 1.6]}, "seebeck_mass_in_electron_masses": {"300 K": [2.1, 2.1, 2.3, 2.4], "600 K": [2.4, 2.4, 2.4, 2.5], "900 K": [2.5, 2.5, 2.5, 2.6]}, "highest_power_factor_over_relaxation_time_1e10_W_per_m_K2_s": {"300 K": 12, "600 K": 33, "900 K": 53}, "doping_at_that_power_factor_per_cm3": {"300 K": 3e+20, "600 K": 1e+21, "900 K": 1e+21}, "seebeck_coefficient_at_that_power_factor_microvolt_per_K": {"300 K": 135, "600 K": 134, "900 K": 176}, "gap_of_these_bands_eV": 0.91}, "ground_state": {"method": "r²SCAN+rVV10", "program": "dft", "energy_above_hull_meV_per_atom": 0, "magnetic_order": "none"}, "notes_on_the_results": {"notes": ["The undoped crystal's own electrons and holes change the coefficient by 10 μV/K or more up to 10¹⁹ per cm³ at 900 K, and the second set's often at heavier doping and lower temperature too. Those values hang on the gap, and on giving electrons and holes the same relaxation time. r²SCAN usually makes a gap too narrow. HSE06 gives these bands a gap of 1.18 eV.", "The bands have a gap of 0.91 eV, against a gap of 0.94 eV without spin–orbit coupling.", "Within 0.3 eV of their top, the valence bands have maxima at the zone-boundary point k = (0, 0, 1.5) (one valley), at a point near k = (0.33, 0.33, 0.5) (2 valleys, with one spin, 0.06 eV lower) and at a point near k = (0.33, 0.33, 0.5) (2 valleys, with one spin, 0.28 eV lower). Here k is in the reciprocal axes of the conventional cell. Valleys with a barrier of under 15 meV between them count as one. Where the coupling parts the spins, a valley that is named for a point may lie beside it.", "The undoped values hang on the gap, and the coefficient above all on the assumption that electrons and holes have the same relaxation time. At 600 and 900 K the two sets disagree even in its sign, so the bands alone don't settle it. At 600 K they hold only for a perfect crystal, since a real one's defects can outnumber so few carriers. At 300 K the gap is too wide for the sums to give them.", "The highest power factor is sought among the dopings of 10¹⁷ to 10²¹ per cm³ that give the coefficient the carriers' own sign, and leave the Fermi level within 0.5 eV of the gap. At 900 K it is still rising at one of those limits."]}, "run_times": {"this_property": ["r²SCAN single point, 2 runs (3 atoms): 6 s (196 k-points) and 7 s (578 k-points) on 4 vCPUs (AMD EPYC).", "r²SCAN single point with band energies, 2 runs (3 atoms, 196 k-points): 7 s (bands at 95 k-points) and 7 s (bands at 25 k-points) on 4 vCPUs (AMD EPYC).", "r²SCAN+SOC single point with band energies, 2 runs (3 atoms, 196 k-points): 19 s (bands at 66 k-points) and 21 s (bands at 109 k-points) on 4 vCPUs (AMD EPYC).", "r²SCAN+SOC single point with band energies (3 atoms, 196 k-points, bands at 211 k-points): 8 s on 16 vCPUs (AMD EPYC).", "BoltzTraP2, band interpolation and Boltzmann transport (3 atoms, 12 bands, 354 irreducible k-points): 11 s on 4 vCPUs (Intel Xeon).", "BoltzTraP2, band interpolation and search for valleys (3 atoms, 12 bands, 354 irreducible k-points): 4 s on 4 vCPUs (Intel Xeon).", "Together these used 7.6 vCPU-minutes."]}}